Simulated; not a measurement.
{"formula": "Sc5PdGa2", "space_group": "I4/mcm", "property": "relaxed structure and formation energy", "method": {"name": "r²SCAN", "program": "dft", "known_error": "On alloys and other crystals with few anions or none in our tests, it missed measured formation enthalpies by 0.05 eV per atom and volumes by 1.5% on average. Its competing phases and elements may have used any of our builds. Put on one zero, their energies agreed within 0.13 meV per atom in nine of ten, but about one magnetic run in fifty ended in another state."}, "notes": ["A learned potential took the relaxation's first steps, and DFT finished it. No distortion of lower symmetry was looked for, except any that an order of spins or orbitals brings, so the crystal may be unstable against one.", "The hull is built from a list of measured and predicted phases of these elements, in the same method. Most of those were relaxed by a learned potential and then loosely by DFT, which in a few left the potential's cell as it was.", "In our tests the cohesive energies of 22 transition metals missed by 0.4 eV per atom on average, and a compound carries its elements' errors in proportion.", "The states at the Fermi level are averaged over about 0.1 eV.", "A label such as Sc1 counts that element's sites, in the structure's order.", "The formation energy is relative to hcp Sc (ferromagnetic in r²SCAN, unlike the real metal; the moments lower that metal by about 40 meV per Sc atom), fcc Pd (ferromagnetic in r²SCAN, unlike the real metal; the moments lower that metal by about 10 meV per Pd atom) and α-Ga.", "Our list of phases has no other structure of this formula, so none was compared."], "values": {"formation_energy_eV_per_atom": -0.588, "energy_above_hull_meV_per_atom": 62, "cohesive_energy_eV_per_atom": 4.33, "band_gap_eV": 0.0, "states_at_fermi_level_per_eV_per_atom": 0.7, "unenhanced_sommerfeld_coefficient_mJ_per_K2_per_mol_of_atoms": 1.65, "density_g_per_cm3": 4.74, "volume_Å3_per_atom": 20.61, "magnetic_order": "none", "dimensions_of_bonding": 3, "is_polar": false, "nearest_neighbours_Å": {"Ga–Ga": 2.49, "Sc–Ga": 2.76, "Sc–Pd": 2.94}, "neighbours": {"Sc1": "4 Ga at 2.76 Å, 8 Sc at 3.27 Å and 2 Pd at 3.36 Å", "Sc2": "3 Ga (1 at 2.83 and 2 at 2.89 Å), 2 Pd at 2.94 Å and 10 Sc at 3.17 to 3.67 Å", "Pd": "10 Sc (8 at 2.94 and 2 at 3.36 Å)", "Ga": "1 Ga at 2.49 Å and 8 Sc (2 at 2.76, 2 at 2.83 and 4 at 2.89 Å)"}, "lowest_mixture_of_other_formulas": [{"formula": "Sc3Ga2", "space_group": "I4/mcm", "share_of_atoms": 0.625, "formation_energy_eV_per_atom": -0.643, "structure_is_from": "the Materials Project"}, {"formula": "Sc2Pd", "space_group": "Fd-3m", "share_of_atoms": 0.375, "formation_energy_eV_per_atom": -0.662, "structure_is_from": "the Materials Project"}], "energy_above_that_mixture_meV_per_atom": 62}, "structure": {"cell": {"a": 7, "c": 13.457}, "sites": [["Sc", "4c", 0, 0, 0], ["Sc", "16l", 0.1703, 0.6703, 0.148], ["Pd", "4a", 0, 0, 0.25], ["Ga", "8h", 0.374, 0.874, 0]], "relaxed_in": "r²SCAN", "before_relaxation": {"source": "a calculated one from the Alexandria database", "space_group": "I4/mcm", "cell": {"a": 7.029, "c": 13.447}, "sites": [["Sc", "4c", 0, 0, 0], ["Sc", "16l", 0.1688, 0.6688, 0.1488], ["Pd", "4a", 0, 0, 0.25], ["Ga", "8h", 0.3725, 0.8725, 0]]}}, "notes_on_the_results": {"notes": ["No lower state came from starting with parallel or opposed spins."]}, "run_times": {"relaxation_and_ground_state": ["The learned potential PET-MAD, first guess at the structure, which DFT may not use (16 atoms): 12 s on 4 vCPUs (AMD EPYC).", "r²SCAN single point, 9 runs (16 atoms): from 18 s (128 k-points, light settings) to 91 s (5×5×5 k-mesh, spin-polarised, light settings) on 4 vCPUs (Intel Xeon), summing to 6.6 min.", "r²SCAN single point, 4 runs (spin-polarised, light settings): from 18 s (16 atoms, 5×5×5 k-mesh) to 31 s (32 atoms, 64 k-points) on 16 vCPUs, summing to 1.8 min.", "r²SCAN relaxation (16 atoms, 147 k-points, 5 steps): 10 s on 16 vCPUs (AMD EPYC).", "r²SCAN single point with band energies (16 atoms, 147 k-points, bands at 90 k-points): 12 s on 16 vCPUs (AMD EPYC).", "Together these used 61 vCPU-minutes."]}}